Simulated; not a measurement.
{"formula": "YGa2BO6", "space_group": "C2/c", "property": "band gap under pressure", "method": {"name": "r²SCAN, from cells of slightly less and more volume with the shape and atoms relaxed, at 0 K", "program": "dft", "known_error": "In our tests of r²SCAN on nine mostly stiff crystals without moments, the gap's dE/d ln V was on average 1.0 eV from the measured one and its dE/dP 7 meV per GPa, though a soft crystal's error per GPa can be many times that."}, "notes": ["The remaining notes are on the crystal's structure and ground state.", "The gap in r²SCAN is typically 20 to 30% too narrow, by our tests."], "caution": "Some of these results are doubtful; see the notes after them.", "values": {"gap_slope_with_pressure_meV_per_GPa": 28.4, "gap_slope_with_log_volume_eV": -3.68, "least_direct_gap_slope_with_log_volume_eV": -3.53, "hydrostatic_bulk_modulus_GPa": 130}, "structure": {"cell": {"a": 10.333, "b": 8.498, "c": 5.88, "beta": 117.74}, "sites": [["Y", "4e", 0, 0.1737, 0.25], ["Ga", "8f", 0.1984, 0.433, 0.1473], ["B", "4e", 0, 0.8221, 0.25], ["O", "8f", 0.0859, 0.2636, 0.9843], ["O", "8f", 0.0994, 0.0755, 0.6931], ["O", "8f", 0.1631, 0.4021, 0.4277]], "relaxed_in": "r²SCAN", "starting_structure": "a calculated one from the Alexandria database"}, "ground_state": {"method": "r²SCAN", "program": "dft", "energy_above_hull_meV_per_atom": 83, "band_gap_eV": 4.19, "magnetic_order": "none"}, "notes_on_the_results": {"notes": ["With 2% less and more volume (steps of 0.02 in ln V), and the shape and atoms relaxed, the pressure changes by +2.67 and −2.52 GPa, which is a bulk modulus of 130 GPa. Each 1% of volume changes a by 0.47%, b by 0.28% and c by 0.31%, and the angles too.", "The r²SCAN gap changes by +72 meV when squeezed and by −76 meV when stretched, so dE/d ln V is −3.68 eV and dE/dP is 28.4 meV per GPa.", "The least direct gap changes by +69 meV when squeezed and by −72 meV when stretched, so its dE/d ln V is −3.53 eV and its dE/dP is 27.2 meV per GPa.", "A small strain leads to a lower energy, so the structure may be unstable, and these results are for it with its symmetry kept."]}, "run_times": {"this_property": ["r²SCAN relaxation in a fixed cell, 7 runs (20 atoms, 180 k-points): from 14 s (2 steps) to 27 s (6 steps) on 16 vCPUs (AMD EPYC), summing to 2.3 min.", "r²SCAN single point with band energies, 3 runs (20 atoms, 45 k-points, bands at 44 k-points): 7 to 9 s each on 16 vCPUs (AMD EPYC), summing to 23 s.", "Together these used 43 vCPU-minutes."]}}